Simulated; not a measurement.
{"formula": "Ba2LaFeO5", "space_group": "P2_1/c", "property": "effective masses", "method": {"name": "r²SCAN+U without spin–orbit coupling or phonons, as the bare bands' conductivity masses, averaged over each edge's carriers at 300 K", "program": "The DFT code and BoltzTraP2 26.3.1"}, "notes": ["A carrier's mass is the harmonic mean over directions.", "The distance to the next band is the least at one k-point, among the states within 0.1 eV of the edge.", "The moments are held in their order, which a real crystal may have lost at 300 K. Another order, even of nearly the same energy, can halve or double a heavy mass.", "These masses can depend strongly on the U, and with the same U two codes differed by a quarter in one of our tests. Real carriers in such a crystal may hop as small polarons, which are left out.", "Coordinates of k are in the reciprocal axes of the conventional cell.", "The remaining notes are on the crystal's structure and ground state.", "In our tests on oxides, the gap in r²SCAN with a U missed measured ones by 0.5 eV on average, and was about as often too wide as too narrow.", "r²SCAN+U can choose the wrong magnetic order, or give one to a crystal that really has none."], "caution": "Some of these results are doubtful; see the notes after them.", "structure": {"cell": {"a": 7.789, "b": 6.21, "c": 14.976, "beta": 119.14}, "sites": [["Ba", "4e", 0.0997, 0.244, 0.1221], ["Ba", "4e", 0.351, 0.7446, 0.3141], ["La", "4e", 0.1792, 0.2387, 0.8846], ["Fe", "4e", 0.3358, 0.7248, 0.0781], ["O", "4e", 0.0264, 0.5222, 0.7683], ["O", "4e", 0.1281, 0.7134, 0.6067], ["O", "4e", 0.2772, 0.6129, 0.4614], ["O", "4e", 0.3146, 0.0725, 0.5456], ["O", "4e", 0.4122, 0.2188, 0.8105]], "relaxed_in": "r²SCAN+U (U = 2.5 eV on Fe)", "starting_structure": "a guess, made by putting other elements into another crystal's structure, and relaxing or resizing it with learned potentials"}, "values": {"electron_mass_mₑ": 12, "electron_masses_by_direction_mₑ": {"along b": 5.3, "at 13° from the normal to the bc plane": 24, "at 13° from c": 42}, "electron_density_of_states_mass_mₑ": 11, "effective_density_of_conduction_states_at_300_K_per_cm3": 9.5e+20, "conduction_bottom_at": "Γ", "distance_to_the_next_conduction_band_of_its_spin_eV": 0.0, "hole_mass_mₑ": 4.8, "hole_masses_by_direction_mₑ": {"at 20° from [10−1]": 2.8, "at 19° from [101]": 5.6, "along b": 12}, "hole_density_of_states_mass_mₑ": 5.7, "effective_density_of_valence_states_at_300_K_per_cm3": 3.4e+20, "valence_top_at": "near k = (0, 0.28, 0)", "distance_to_the_next_valence_band_of_its_spin_eV": 0.0}, "ground_state": {"method": "r²SCAN+U", "program": "dft", "energy_above_hull_meV_per_atom": 4, "magnetic_order": "antiferromagnetic"}, "notes_on_the_results": {"notes": ["HSE06 puts the conduction bottom at zone-boundary point k = (0.5, 0, 0), so the electrons' masses may differ from these."], "on_the_method": {"known_error": "We have no test on magnets or on bands as narrow as its electrons' and holes', whose masses depend strongly on the functional and the U, and whose real carriers often hop as small polarons."}}, "run_times": {"this_property": ["r²SCAN+U single point with band energies, 7 runs (36 atoms, 60 k-points, spin-polarised): from 93 s (bands at 33 k-points) to 4.9 min (bands at 160 k-points) on 16 vCPUs (AMD EPYC), summing to 27 min.", "BoltzTraP2, band interpolation and Boltzmann transport (36 atoms, 36 bands, 250 irreducible k-points): 13 s on 4 vCPUs (AMD EPYC).", "Together these used 7.3 vCPU-hours."]}}